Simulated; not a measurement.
{"formula": "Ba2CrO4", "space_group": "Pnma", "property": "phonon spectrum", "method": {"name": "harmonic phonons by finite displacements in r²SCAN+U", "program": "Our DFT code for the forces and phonopy 4.13 for the interpolation, with our own scripts for the force constants and sums", "known_error": "In our tests of r²SCAN, 11 of 136 crystals with a measured structure had an imaginary mode, and in 7 crystals whose lowest mode was at 20i to 73i cm⁻¹, VASP's lay within 9 cm⁻¹ of it."}, "notes": ["Its magnetic state has less symmetry than its space group, as has any distortion that comes with it, which can split modes, and where it makes two kinds of one named point, the softer is listed.", "The LO–TO splitting is from Born charges and ε∞ found by perturbation theory in our DFT code with PBEsol+U, on the crystal as relaxed in PBEsol+U, with a U of 2.8 eV on Cr, so the longitudinal modes and the highest frequency are less sure than the rest.", "The optical frequencies at Γ are without the shift of the longitudinal modes.", "The zone's boundary is listed only where a wave doubles the cell.", "The forces are those of its calculated ferrimagnetic order at 0 K.", "A negative frequency is an imaginary one.", "Wavevectors q are in the reciprocal axes of the conventional cell.", "The remaining notes are on the crystal's structure and ground state.", "In our tests on oxides, the gap in r²SCAN with a U missed measured ones by 0.5 eV on average, and was about as often too wide as too narrow.", "r²SCAN+U can choose the wrong magnetic order, or give one to a crystal that really has none."], "caution": "Some of these results are doubtful; see the notes after them.", "structure": {"cell": {"a": 7.637, "b": 5.9, "c": 10.526}, "sites": [["Ba", "4c", 0.0059, 0.25, 0.1961], ["Ba", "4c", 0.3494, 0.25, 0.9262], ["Cr", "4c", 0.2816, 0.25, 0.5783], ["O", "4c", 0.0107, 0.25, 0.9197], ["O", "4c", 0.1888, 0.25, 0.4217], ["O", "8d", 0.1915, 0.0046, 0.648]], "relaxed_in": "r²SCAN+U (U = 1 eV on Cr)", "starting_structure": "a calculated one from the Materials Project"}, "values": {"has_imaginary_modes": null, "highest_frequency_cm-1": 807, "optical_frequencies_at_gamma_cm-1": [-8, 52, 55, 57, 60, 61, 62, 62, 65, 70, 74, 87, 88, 88, 90, 91, 98, 98, 100, 106, 110, 115, 120, 124, 132, 135, 135, 135, 135, 136, 142, 149, 152, 154, 157, 158, 159, 168, 168, 173, 177, 187, 188, 196, 206, 249, 255, 262, 271, 280, 282, 284, 291, 294, 294, 313, 316, 316, 318, 319, 321, 344, 353, 367, 379, 646, 657, 662, 683, 684, 684, 687, 700, 707, 729, 730, 732, 769, 769, 777, 777], "highest_longitudinal_frequency_at_gamma_cm-1": 807, "frequencies_at_zone_boundary_cm-1": {"q = (0, 0, 1/2)": [-9, -8, 36, 36, 53, 53, 54, 54, 65, 65, 73, 73, 76, 76, 90, 90, 91, 91, 92, 92, 104, 104, 104, 104, 107, 107, 128, 128, 136, 136, 140, 140, 143, 144, 148, 148, 154, 154, 162, 162, 169, 169, 175, 175, 195, 195, 216, 216, 252, 252, 270, 270, 276, 276, 292, 293, 299, 299, 318, 318, 318, 318, 330, 330, 343, 343, 378, 378, 651, 651, 683, 683, 685, 686, 705, 705, 717, 717, 742, 743, 772, 772, 777, 778], "q = (1/2, 0, 0)": [30, 31, 48, 48, 60, 60, 66, 66, 67, 67, 69, 69, 84, 84, 96, 96, 98, 98, 98, 98, 106, 106, 106, 106, 120, 120, 128, 128, 132, 132, 141, 141, 147, 147, 150, 150, 153, 153, 164, 164, 164, 164, 171, 171, 198, 198, 217, 217, 254, 254, 269, 270, 275, 275, 295, 295, 302, 302, 309, 309, 316, 317, 318, 319, 342, 342, 360, 361, 651, 651, 683, 683, 684, 684, 685, 686, 731, 732, 762, 762, 774, 775, 792, 792], "q = (0, 1/2, 0)": [39, 39, 52, 52, 57, 57, 67, 67, 72, 72, 77, 77, 80, 80, 86, 86, 94, 94, 97, 97, 109, 109, 111, 111, 120, 120, 125, 125, 141, 141, 142, 142, 146, 146, 162, 162, 164, 164, 173, 173, 185, 185, 191, 191, 195, 195, 195, 195, 256, 256, 268, 268, 283, 283, 283, 283, 293, 293, 310, 310, 319, 319, 350, 350, 358, 358, 359, 359, 652, 652, 653, 653, 700, 700, 713, 713, 723, 723, 760, 760, 762, 762, 782, 782], "q = (0, 1/2, 1/2)": [41, 41, 43, 43, 61, 61, 70, 70, 71, 71, 77, 77, 78, 78, 86, 86, 93, 93, 94, 94, 106, 106, 118, 118, 119, 119, 130, 130, 131, 131, 147, 147, 150, 150, 154, 154, 164, 164, 172, 172, 184, 184, 193, 193, 195, 195, 199, 199, 261, 261, 262, 262, 281, 281, 282, 282, 291, 291, 314, 314, 318, 318, 349, 349, 360, 360, 361, 361, 650, 650, 655, 655, 701, 701, 713, 713, 721, 721, 761, 761, 762, 762, 780, 780], "q = (1/2, 0, 1/2)": [45, 45, 50, 50, 53, 53, 61, 61, 69, 69, 73, 73, 89, 89, 92, 92, 99, 99, 103, 103, 104, 104, 117, 117, 121, 121, 126, 126, 131, 131, 136, 136, 141, 141, 151, 151, 153, 153, 164, 164, 167, 167, 167, 168, 203, 203, 206, 206, 255, 256, 269, 270, 283, 283, 295, 295, 296, 296, 313, 313, 318, 319, 321, 321, 343, 344, 353, 353, 657, 657, 679, 679, 683, 684, 685, 685, 737, 737, 761, 761, 772, 773, 786, 786], "q = (1/2, 1/2, 1/2)": [51, 51, 51, 51, 70, 70, 70, 70, 75, 75, 75, 75, 94, 94, 94, 94, 103, 103, 103, 103, 116, 116, 116, 116, 128, 128, 128, 128, 137, 137, 137, 137, 152, 152, 152, 152, 163, 163, 163, 163, 184, 184, 184, 184, 200, 200, 200, 200, 271, 272, 272, 272, 285, 285, 285, 285, 307, 307, 307, 307, 321, 321, 321, 321, 342, 342, 342, 342, 652, 652, 652, 652, 710, 710, 710, 710, 752, 752, 752, 752, 768, 768, 768, 768], "q = (1/2, 1/2, 0)": [55, 55, 55, 55, 72, 72, 72, 72, 73, 73, 73, 73, 91, 91, 91, 91, 106, 106, 106, 106, 115, 115, 115, 115, 128, 129, 129, 129, 137, 137, 137, 137, 153, 153, 153, 153, 161, 161, 161, 161, 184, 184, 184, 184, 199, 199, 199, 199, 273, 273, 273, 274, 291, 291, 291, 291, 302, 302, 302, 302, 317, 317, 318, 318, 343, 343, 343, 343, 652, 652, 653, 653, 711, 711, 711, 711, 751, 751, 751, 751, 768, 768, 769, 769]}, "dispersion_cm-1": {"(ζ, 0, 0)": {"ζ = 0": [-8, 0, 0, 0, 52, 55, 57, 60, 61, 62, 63, 65, 70, 74, 87, 88, 88, 90, 91, 98, 98, 100, 107, 110, 115, 120, 124, 133, 135, 135, 135, 135, 136, 142, 149, 152, 157, 158, 159, 163, 168, 168, 177, 187, 188, 193, 206, 242, 249, 255, 262, 271, 280, 282, 287, 291, 294, 294, 313, 316, 318, 319, 321, 321, 353, 367, 372, 379, 646, 657, 662, 683, 684, 684, 687, 707, 722, 729, 730, 769, 769, 777, 777, 807], "ζ = 1/4*": [19, 24, 27, 54, 56, 57, 59, 62, 63, 67, 70, 70, 71, 76, 87, 89, 91, 92, 97, 99, 101, 102, 108, 113, 114, 122, 129, 131, 131, 136, 137, 139, 139, 141, 148, 148, 151, 159, 164, 165, 166, 167, 173, 177, 190, 199, 208, 234, 250, 255, 269, 272, 276, 277, 287, 293, 294, 300, 309, 311, 318, 319, 321, 324, 350, 351, 364, 372, 647, 655, 669, 683, 684, 684, 686, 698, 728, 729, 747, 768, 774, 776, 776, 804], "ζ = 1/2": [30, 31, 48, 48, 60, 60, 66, 66, 67, 67, 69, 69, 84, 84, 96, 96, 98, 98, 98, 98, 106, 106, 106, 106, 120, 120, 128, 128, 132, 132, 141, 141, 147, 147, 150, 150, 153, 153, 164, 164, 164, 164, 171, 171, 198, 198, 217, 217, 254, 254, 269, 270, 275, 275, 295, 295, 302, 302, 309, 309, 316, 317, 318, 319, 342, 342, 360, 361, 651, 651, 683, 683, 684, 684, 685, 686, 731, 732, 762, 762, 774, 775, 792, 792]}, "(0, ζ, 0)": {"ζ = 0": [-8, 0, 0, 0, 52, 55, 57, 60, 62, 62, 65, 67, 70, 74, 87, 88, 90, 91, 98, 98, 100, 106, 110, 115, 115, 124, 133, 134, 135, 135, 135, 135, 136, 142, 149, 154, 157, 158, 159, 168, 168, 173, 177, 187, 188, 196, 206, 213, 249, 258, 262, 271, 280, 282, 284, 291, 294, 313, 316, 316, 317, 318, 319, 321, 344, 353, 367, 379, 646, 657, 662, 683, 684, 687, 700, 707, 729, 730, 732, 769, 769, 772, 777, 777], "ζ = 1/4*": [13, 34, 44, 45, 51, 56, 59, 63, 65, 73, 73, 80, 80, 82, 85, 87, 92, 96, 96, 97, 102, 103, 110, 115, 116, 123, 127, 130, 134, 137, 139, 148, 151, 151, 153, 156, 158, 161, 164, 167, 172, 178, 184, 186, 186, 189, 200, 208, 252, 261, 267, 274, 276, 281, 287, 290, 290, 303, 310, 314, 318, 319, 333, 335, 348, 356, 365, 373, 647, 654, 657, 668, 696, 700, 701, 704, 725, 729, 748, 764, 766, 769, 777, 780], "ζ = 1/2": [39, 39, 52, 52, 57, 57, 67, 67, 72, 72, 77, 77, 80, 80, 86, 86, 94, 94, 97, 97, 109, 109, 111, 111, 120, 120, 125, 125, 141, 141, 142, 142, 146, 146, 162, 162, 164, 164, 173, 173, 185, 185, 191, 191, 195, 195, 195, 195, 256, 256, 268, 268, 283, 283, 283, 283, 293, 293, 310, 310, 319, 319, 350, 350, 358, 358, 359, 359, 652, 652, 653, 653, 700, 700, 713, 713, 723, 723, 760, 760, 762, 762, 782, 782]}, "(0, 0, ζ)": {"ζ = 0": [-8, 0, 0, 0, 54, 55, 57, 60, 61, 62, 62, 65, 70, 74, 87, 88, 88, 90, 91, 98, 98, 104, 106, 110, 115, 120, 124, 135, 135, 135, 135, 135, 136, 148, 152, 154, 157, 158, 159, 168, 168, 173, 177, 178, 187, 196, 206, 227, 249, 255, 262, 271, 280, 282, 284, 291, 294, 308, 313, 316, 318, 319, 321, 333, 344, 355, 367, 379, 646, 657, 683, 684, 684, 687, 700, 707, 709, 729, 732, 743, 769, 775, 777, 777], "ζ = 1/4*": [-8, -7, 19, 32, 48, 54, 56, 59, 60, 65, 69, 69, 72, 77, 87, 87, 90, 91, 92, 96, 100, 102, 105, 108, 112, 118, 122, 133, 136, 136, 136, 137, 139, 146, 150, 151, 154, 160, 163, 163, 165, 174, 175, 176, 190, 198, 207, 224, 250, 254, 264, 273, 276, 279, 291, 292, 294, 305, 315, 318, 318, 318, 322, 335, 344, 347, 373, 379, 647, 655, 683, 684, 685, 686, 702, 707, 712, 724, 738, 744, 770, 775, 776, 778], "ζ = 3/8*": [-9, -7, 28, 41, 47, 53, 54, 58, 63, 65, 72, 73, 74, 77, 87, 88, 90, 90, 94, 97, 97, 102, 106, 106, 109, 112, 125, 131, 136, 136, 138, 139, 141, 145, 147, 151, 152, 159, 161, 163, 166, 172, 175, 175, 192, 197, 211, 221, 251, 253, 267, 273, 275, 278, 292, 293, 296, 302, 317, 318, 318, 319, 325, 334, 343, 343, 376, 379, 649, 653, 683, 683, 685, 686, 704, 706, 714, 720, 741, 743, 771, 774, 777, 778], "ζ = 1/2": [-9, -8, 36, 36, 53, 53, 54, 54, 65, 65, 73, 73, 76, 76, 90, 90, 91, 91, 92, 92, 104, 104, 104, 104, 107, 107, 128, 128, 136, 136, 140, 140, 143, 144, 148, 148, 154, 154, 162, 162, 169, 169, 175, 175, 195, 195, 216, 216, 252, 252, 270, 270, 276, 276, 292, 293, 299, 299, 318, 318, 318, 318, 330, 330, 343, 343, 378, 378, 651, 651, 683, 683, 685, 686, 705, 705, 717, 717, 742, 743, 772, 772, 777, 778]}}, "density_of_states": {"bin_width_cm-1": 50, "percent_of_modes": [4, 19, 18, 15, 2, 11, 10, 3, 0, 0, 0, 0, 1, 6, 5, 7, 0], "percent_imaginary": "<0.1"}, "mean_frequency_cm-1": null, "zero_point_energy_meV_per_atom": null, "vibrational_entropy_J_per_K_mol_atoms": null, "isochoric_heat_capacity_J_per_K_mol_atoms": null}, "ground_state": {"method": "r²SCAN+U", "program": "our DFT code", "energy_above_hull_meV_per_atom": 0, "magnetic_order": "ferrimagnetic", "kind_of_order_is_decided_in_this_method": false}, "notes_on_the_results": {"notes": ["The force constants are from frozen waves at 8 distinct wavevectors, on a superlattice that is at least 11 Å across. One more wave was calculated, where the interpolation was imaginary.", "It isn't settled whether any mode is imaginary. The lowest calculated mode is 9i cm⁻¹ at q = (0, 0, 1/3). That mode's stiffness is within the calculation's noise of zero. It has 62% of its kinetic energy on Ba, 27% on O and 12% on Cr, and moves the atoms mostly along b. O moves furthest.", "The sums over the modes don't count as values, since they need every mode to be real, which is in doubt. With every imaginary mode taken as a real one of the same size, the sums over the zone give a mean frequency of 278 cm⁻¹, a zero-point energy of 51.6 meV per atom, and at 298 K an entropy of 28.6 and a heat capacity of 20.7 J/(K·mol of atoms). The lowest gap in the spectrum runs from 242 to 249 cm⁻¹.", "The dispersion's lines are in the reciprocal axes of the conventional cell, and run from Γ up to the wave that doubles the primitive cell. A point with * is interpolated, which is least sure for the lowest branches, and can make a real mode imaginary. At ζ = 0 the longitudinal modes have their shift for that direction. The moments make some equivalent directions unlike. Each line is only one of those, and its indices don't say which. Here the interpolation may well make the lowest modes too soft.", "The remaining notes are on the crystal's structure and ground state.", "The magnetic order is undecided, since the lowest states are too close to rank with confidence.", "The gap depends on the order: in r²SCAN+U and on the same k-points, another state, with opposed spins and no net moment, has a gap that is 0.08 eV wider."]}, "run_times": {"this_property": ["Our DFT code, r²SCAN+U single point, 534 runs (spin-polarised): from 38 s (28 atoms, 64 k-points) to 3.8 min (84 atoms, 20 k-points) on 16 vCPUs (AMD EPYC), summing to 18 h.", "Our DFT code, PBEsol+U single point, 2 runs (28 atoms, 24 k-points, spin-polarised): 38 to 50 s each on 4 vCPUs (AMD EPYC).", "Our DFT code, PBEsol+U single point (28 atoms, 90 k-points, spin-polarised): 40 s on 16 vCPUs (AMD EPYC).", "Our DFT code, PBEsol+U search for the lowest filling of the orbitals (28 atoms, 8 k-points, spin-polarised, light settings): 32 s on 4 vCPUs (AMD EPYC).", "Our DFT code, PBEsol+U relaxation (28 atoms, 24 k-points, spin-polarised, 6 steps): 33 s on 16 vCPUs (AMD EPYC).", "Our DFT code, PBEsol+U single point with band energies, 2 runs (28 atoms, 90 k-points, spin-polarised): 59 s (bands at 15 k-points) and 84 s (bands at 74 k-points) on 16 vCPUs (AMD EPYC).", "Our DFT code, PBEsol+U DFPT permittivity and Born charges with their ground state (28 atoms, 48 k-points, further k-points of its own for the field's response, spin-polarised): 2.8 min on 16 vCPUs (Intel Xeon).", "phonopy, phonon spectrum and thermal properties from given force constants (28 atoms): 8 s on 4 vCPUs (AMD EPYC).", "phonopy, phonon density of states from given force constants (28 atoms): 3 s on 4 vCPUs (AMD EPYC).", "phonopy, phonon dispersion from given force constants (28 atoms): 2 s on 4 vCPUs (AMD EPYC).", "Together these used 284 vCPU-hours."]}}